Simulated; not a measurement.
{"formula": "Ca3Cr3(AsO4)4", "space_group": "P2_1/c", "property": "relaxed structure and formation energy", "method": {"name": "r²SCAN+U (U = 1 eV on Cr)", "program": "dft", "known_error": "On oxides and halides with a U in our tests, it missed measured formation enthalpies by 0.03 eV per atom and volumes by 1% on average. Its competing phases and elements may have used any of our builds. Put on one zero, their energies agreed within 0.13 meV per atom in nine of ten, but about one magnetic run in fifty ended in another state."}, "notes": ["A learned potential took the relaxation's first steps, and DFT finished it. No distortion of lower symmetry was looked for, except any that an order of spins or orbitals brings, so the crystal may be unstable against one.", "The hull is built from a list of measured and predicted phases of these elements, in the same method. Most of those were relaxed by a learned potential and then loosely by DFT, which in a few left the potential's cell as it was.", "The energies of the metals with a U, and of O₂, F₂ and Cl₂, each have a shift that is fitted to measured formation enthalpies.", "A label such as Ca1 counts that element's sites, in the structure's order.", "The formation energy is relative to fcc Ca, Cr's fitted energy, black As (not its usual form) and O₂'s fitted energy.", "In our tests on oxides, the gap in r²SCAN with a U missed measured ones by 0.5 eV on average, and was about as often too wide as too narrow.", "r²SCAN+U can choose the wrong magnetic order, or give one to a crystal that really has none."], "caution": "Some of these results are doubtful; see the notes after them.", "values": {"formation_energy_eV_per_atom": -2.141, "energy_above_hull_meV_per_atom": 142, "band_gap_eV": 1.87, "gap_is_direct": false, "least_direct_gap_eV": 1.95, "density_g_per_cm3": 3.88, "volume_Å3_per_atom": 13.68, "magnetic_order": "antiferromagnetic", "kind_of_order_is_decided_in_this_method": false, "net_moment_μB_per_formula_unit": 0.0, "dimensions_of_bonding": 3, "is_polar": false, "nearest_neighbours_Å": {"As–O": 1.65, "Cr–O": 1.99, "Ca–O": 2.29}, "neighbours": {"Ca1": "6 O (2 at 2.29, 2 at 2.30 and 2 at 2.43 Å) [CaO₆ octahedron, angles 74 to 106°]", "Ca2": "9 O at 2.30 to 3.16 Å", "Cr1": "4 O (2 at 2.00 and 2 at 2.03 Å) [CrO₄ square, angles 85 to 95°]", "Cr2": "5 O at 1.99 to 2.33 Å [1 more O at 2.90 Å]", "As1 and As2": "4 O at 1.65 to 1.74 Å [AsO₄ tetrahedron, angles 104 to 114°]", "O1": "1 As at 1.70 Å, 1 Cr at 2.33 Å and 2 Ca at 2.43 and 2.57 Å", "O2": "1 As at 1.66 Å and 1 Ca at 2.29 Å", "O3, O5 and O8": "1 As at 1.69 to 1.70 Å, 1 Cr at 2.03 to 2.09 Å (As–O–Cr 118 to 127°) and 1 Ca at 2.30 to 2.52 Å", "O4": "1 As at 1.71 Å, 1 Cr at 1.99 Å (As–O–Cr 133°) and 2 Ca at 2.38 and 3.09 Å", "O6": "1 As at 1.74 Å, 2 Cr at 2.00 and 2.10 Å and 1 Ca at 2.67 Å", "O7": "1 As at 1.65 Å and 2 Ca at 2.30 and 2.81 Å"}, "shortest_distances_of_other_pairs_Å": {"Ca–As": 3.36, "Ca–Cr": 3.37, "Cr–Cr": 3.48}, "lowest_mixture_of_other_formulas": [{"formula": "Ca2As2O7", "space_group": "P-1", "share_of_atoms": 0.317, "formation_energy_eV_per_atom": -2.371, "structure_is_by_analogy": true}, {"formula": "CrAsO3", "space_group": "R-3", "share_of_atoms": 0.288, "formation_energy_eV_per_atom": -1.874, "structure_is_from": "our own calculations"}, {"formula": "Ca3(AsO4)2", "space_group": "R3", "share_of_atoms": 0.25, "formation_energy_eV_per_atom": -2.587, "structure_is_from": "the Materials Project"}, {"formula": "Cr2O3", "space_group": "R-3c", "share_of_atoms": 0.144, "formation_energy_eV_per_atom": -2.375, "structure_is_from": "the Materials Project"}], "energy_above_that_mixture_meV_per_atom": 142}, "structure": {"cell": {"a": 9.178, "b": 5.094, "c": 17.047, "beta": 116.78}, "sites": [["Ca", "2a", 0, 0, 0], ["Ca", "4e", 0.3028, 0.0336, 0.2677], ["Cr", "2d", 0.5, 0, 0.5], ["Cr", "4e", 0.2105, 0.5286, 0.3812], ["As", "4e", 0.0428, 0.5181, 0.158], ["As", "4e", 0.4344, 0.5094, 0.5982], ["O", "4e", 0.0394, 0.6515, 0.6432], ["O", "4e", 0.0999, 0.1488, 0.593], ["O", "4e", 0.1405, 0.5792, 0.8494], ["O", "4e", 0.1918, 0.0417, 0.7621], ["O", "4e", 0.2554, 0.5606, 0.5085], ["O", "4e", 0.4226, 0.1956, 0.9176], ["O", "4e", 0.4352, 0.6167, 0.6898], ["O", "4e", 0.4988, 0.6958, 0.896]], "relaxed_in": "r²SCAN+U (U = 1 eV on Cr)", "before_relaxation": {"source": "a calculated one from the Materials Project", "space_group": "P2_1/c", "cell": {"a": 9.344, "b": 5.229, "c": 17.357, "beta": 116.79}, "sites": [["Ca", "2a", 0, 0, 0], ["Ca", "4e", 0.3042, 0.0332, 0.2661], ["Cr", "2d", 0.5, 0, 0.5], ["Cr", "4e", 0.2074, 0.5226, 0.3806], ["As", "4e", 0.0412, 0.5068, 0.1584], ["As", "4e", 0.4353, 0.5076, 0.5969], ["O", "4e", 0.0395, 0.6657, 0.6423], ["O", "4e", 0.0992, 0.1655, 0.5952], ["O", "4e", 0.1433, 0.5872, 0.8494], ["O", "4e", 0.189, 0.0574, 0.7625], ["O", "4e", 0.2545, 0.5591, 0.5081], ["O", "4e", 0.4231, 0.195, 0.9188], ["O", "4e", 0.4368, 0.6105, 0.6891], ["O", "4e", 0.4954, 0.6969, 0.8961]]}}, "notes_on_the_results": {"notes": ["Through its 6 O, Ca1 shares edges with 2 Ca and 2 Cr, and corners with 6 As. Through its 9 O, Ca2 shares edges with 1 Ca, 3 Cr and 3 As, and corners with 4 Ca, 1 Cr and 3 As. Through its 4 O, Cr1 shares edges with 2 Ca, and corners with 2 Cr (Cr–O–Cr 128°) and 4 As. Through its 5 O, Cr2 shares edges with 3 Ca, and corners with 1 Ca, 1 Cr (Cr–O–Cr 128°) and 5 As. Through its 4 O, As1 shares edges with 2 Ca, and corners with 3 Ca and 3 Cr. Through its 4 O, As2 shares an edge with 1 Ca, and corners with 3 Ca and 4 Cr.", "No other structure of this formula was found to lie lower.", "The magnetic order is undecided, since the lowest states are too close to rank with confidence.", "The gap depends on the order: in r²SCAN+U and on the same k-points, another state, with a net moment of 4.0 μB per formula unit, has a gap that is 0.09 eV narrower.", "Occupations of the d shells' natural orbitals, out of 1 for each spin, with U = 1 eV on Cr: Cr1, majority 0.99 × 2, 0.98, 0.93, 0.24 and minority 0.18, 0.06, 0.05, 0.04, 0.03; Cr2, majority 0.99, 0.98 × 2, 0.97, 0.21 and minority 0.15, 0.07, 0.06, 0.05 × 2.", "The electrons with a U may settle in several states, and this is the lowest that a search found in this cell.", "The band gap is indirect, from the zone-boundary point k = (0.5, 0.5, 0) to Γ. The least direct gap lies at Γ. Here k is in the reciprocal axes of the conventional cell."]}, "run_times": {"relaxation_and_ground_state": ["The learned potential PET-OMat, first guess at the structure, which DFT may not use (52 atoms): 18 s on 4 vCPUs (Intel Xeon).", "r²SCAN+U single point, 30 runs (spin-polarised): from 12 s (52 atoms, 12 k-points, light settings) to 1.9 min (104 atoms, 6 k-points, light settings) on 16 vCPUs, summing to 18 min.", "r²SCAN+U search for the lowest filling of the orbitals, 2 runs (52 atoms, 6 k-points, spin-polarised, light settings): 31 s to 2.1 min each on 16 vCPUs (Intel Xeon).", "r²SCAN+U relaxation, 3 runs (52 atoms, spin-polarised): from 73 s (16 k-points, 7 steps) to 3.7 min (60 k-points, 6 steps) on 16 vCPUs (Intel Xeon), summing to 7.3 min.", "r²SCAN+U single point with band energies, 2 runs (52 atoms, 60 k-points, spin-polarised): 2.0 min (bands at 63 k-points) and 3.0 min (bands at 29 k-points) on 16 vCPUs (Intel Xeon).", "Together these used 8.8 vCPU-hours."]}}